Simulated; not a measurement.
{"formula": "Ba2CaCrN4", "space_group": "Pmmn", "property": "electric field gradients and quadrupole couplings", "method": {"name": "r²SCAN", "program": "dft", "known_error": "In our tests on 74 crystals, 83 quadrupole couplings of various elements lay typically 10% from the measured ones, and within 25% four times in five, though small ones can be far off."}, "notes": ["The gradients are for atoms at rest. Vzz is the tensor's principal value of largest size. A coupling is the size of eQVzz/h, for the isotope's tabulated quadrupole moment Q (Stone, IAEA, INDC(NDS)-0833, 2021). A site's number counts its element's sites in the structure's order."], "caution": "Some of these results are doubtful; see the notes after them.", "values": {"sites": {"Ba": {"Vzz_1e21_V_per_m2": 14.8, "asymmetry": 0.32, "isotope": "137Ba", "quadrupole_coupling_size_MHz": 84.2, "highest_NQR_line_MHz": 42.8}, "Ca": {"Vzz_1e21_V_per_m2": -4.09, "asymmetry": 0.05, "isotope": "43Ca", "quadrupole_coupling_size_MHz": 4.03, "highest_NQR_line_MHz": 0.864}, "Cr": {"Vzz_1e21_V_per_m2": -3.34, "asymmetry": 0.18, "isotope": "53Cr", "quadrupole_coupling_size_MHz": 12.1, "highest_NQR_line_MHz": 6.09}, "N1": {"Vzz_1e21_V_per_m2": 1.7, "asymmetry": 0.87, "Vzz_axis": "along a", "isotope": "14N", "quadrupole_coupling_size_MHz": 0.841, "highest_NQR_line_MHz": 0.813}, "N2": {"Vzz_1e21_V_per_m2": 1.46, "asymmetry": 0.4, "Vzz_axis": "at 85° to its shortest bond (to Cr)", "isotope": "14N", "quadrupole_coupling_size_MHz": 0.72, "highest_NQR_line_MHz": 0.611}}}, "structure": {"origin_choice": 2, "cell": {"a": 5.958, "b": 7.669, "c": 6.284}, "sites": [["Ba", "4e", 0.25, 0.0046, 0.231], ["Ca", "2a", 0.25, 0.25, 0.7653], ["Cr", "2b", 0.25, 0.75, 0.8057], ["N", "4e", 0.25, 0.5574, 0.6605], ["N", "4f", 0.5172, 0.25, 0.024]], "relaxed_in": "r²SCAN", "starting_structure": "a calculated one from the Alexandria database"}, "ground_state": {"method": "r²SCAN", "program": "dft", "energy_above_hull_meV_per_atom": 96, "magnetic_order": "none"}, "notes_on_the_results": {"notes": ["By Löwdin's projections, N1's p orbital along the axis of Vzz holds 1.34 electrons, and the two across it 1.38 each on average; N2's p orbital along the axis of Vzz holds 1.34 electrons, and the two across it 1.38 each on average. These counts move charge from anions to cations, so they compare only between sites with like neighbours, and to about 0.03 electron. In our tests an imbalance of under 0.2 electron followed the gradient poorly.", "Where the asymmetry is near 1, Vzz's sign and axis say little.", "The remaining notes are on the crystal's structure and ground state.", "At its size, the gap in r²SCAN is typically 20 to 40% too narrow, by our tests, and can be under half the real one."]}, "run_times": {"this_property": ["r²SCAN single point with electric field gradients (16 atoms, 144 k-points): 24 s on 4 vCPUs (AMD EPYC).", "r²SCAN single point (16 atoms, 144 k-points): 31 s on 4 vCPUs (AMD EPYC).", "Together these used 3.7 vCPU-minutes."]}}